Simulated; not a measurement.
{"formula": "Rb3Dy2TmO6", "space_group": "C2/m", "property": "Bader charges", "method": {"name": "r²SCAN, with Bader's analysis of the density", "program": "our DFT code", "known_error": "In our tests on ten compounds of lanthanides with 4f in the core, our DFT code's charge on the lanthanide was 0.03 to 0.08 e higher than VASP's, and no other element's differed by more."}, "notes": ["A Bader charge is not an oxidation state: in a salt it's usually smaller, and in an alloy it also counts how the atoms share the space.", "Our own script averages the atoms' charges, and gives any maximum of the density on a bond between two like atoms of a non-metal or metalloid to those atoms.", "The remaining notes are on the crystal's structure and ground state.", "Dy and Tm are calculated as trivalent, with their 4f electrons held in the core, so those moments and levels are left out. Their PAW files are pslibrary's, regenerated with an added f projector that was set by agreement with VASP.", "Tm's empty 4f level may really lie below the conduction band, and narrow the gap.", "The gap in r²SCAN is usually too narrow, unless a real 4f level lies inside it."], "values": {"mean_charges_e": {"Rb": 0.81, "Dy": 2.12, "Tm": 2.14, "O": -1.47}, "mean_basin_volumes_Å3": {"Rb": 22.6, "Dy": 13.9, "Tm": 12.7, "O": 15.6}}, "structure": {"cell": {"a": 5.986, "b": 10.368, "c": 6.8, "beta": 107.06}, "sites": [["Rb", "2a", 0, 0, 0], ["Rb", "4g", 0, 0.3336, 0], ["Dy", "4h", 0, 0.1667, 0.5], ["Tm", "2d", 0, 0.5, 0.5], ["O", "4i", 0.2294, 0, 0.6749], ["O", "8j", 0.2227, 0.3356, 0.6748]], "relaxed_in": "r²SCAN", "starting_structure": "a calculated one from the Alexandria database"}, "ground_state": {"method": "r²SCAN", "program": "our DFT code", "energy_above_hull_meV_per_atom": 2, "magnetic_order_without_4f_moments": "none"}, "run_times": {"this_property": ["Our DFT code, r²SCAN single point with Bader charges (12 atoms, 192 k-points): 27 s on 4 vCPUs (Intel Xeon)."]}}